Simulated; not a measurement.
{"formula": "Ba2CeUAs4", "space_group": "P2/m", "property": "magnetic ground state among collinear orders", "method": {"name": "r²SCAN+rVV10", "program": "dft", "known_error": "On compounds of Ce, Yb and the actinides in our tests, it told rightly whether a magnet has a net moment or is an antiferromagnet in 29 of 41, and gave moments to 30 of 43 that have no magnetic order. Its competing phases and elements may have used any of our builds. Put on one zero, their energies agreed within 0.13 meV per atom in nine of ten, but about one magnetic run in fifty ended in another state."}, "notes": ["The moments are spins alone, and a site's is that within a sphere whose radius is about 0.4 of its atom's shortest bond.", "A label such as As2 counts that element's sites, in the structure's order.", "The values with spin–orbit coupling rest on a further run, with no atom moved and the spins started along c. All the others leave it out. A small change in Ce's spin doesn't show that the coupling matters little.", "r²SCAN leaves the 4f electron of trivalent Ce at the Fermi level, which can make an insulator a metal. A partly filled 4f shell has several states in r²SCAN, and a calculation can end in one that is up to 0.1 eV per atom above the lowest.", "A partly filled 5f shell has several states in r²SCAN, and a calculation can end in one that is up to 0.1 eV per atom above the lowest, with another gap and another ranking of the magnetic orders. In our tests, r²SCAN's volumes for metals with moments on uranium ran from 4% too small to 7% too large.", "The moments on uranium are the spins alone, without the orbital moment, which opposes the spin and is usually as large or larger. The real moments on uranium, and their order, may be quite different, and in many such metals they vanish.", "DFT can miss strong correlation in the 5f bands of uranium, so the real states at the Fermi level may be quite different.", "r²SCAN+rVV10 can give a metal moments that are too large, or that the real one lacks, and can choose the wrong order.", "The moment on Ce is the spin alone, without the orbital moment, which opposes the spin and is usually larger."], "caution": "Some of these results are doubtful; see the notes after them.", "structure": {"cell": {"a": 7.558, "b": 4.356, "c": 7.827, "beta": 108.65}, "sites": [["Ba", "1a", 0, 0, 0], ["Ba", "1e", 0.5, 0.5, 0], ["Ce", "1f", 0, 0.5, 0.5], ["U", "1g", 0.5, 0, 0.5], ["As", "2m", 0.2447, 0, 0.7069], ["As", "2n", 0.2724, 0.5, 0.2954]], "relaxed_in": "r²SCAN+rVV10", "starting_structure": "a calculated one from the Alexandria database"}, "values": {"magnetic_order": "antiferromagnetic", "kind_of_order_is_decided_in_this_method": false, "net_moment_μB_per_formula_unit": 0.0, "site_moments_μB": {"Ce": [0.64, -0.64], "U": [1.9, -1.9], "As2": [0.07, -0.07]}, "with_spin_orbit": {"sizes_of_spin_moments_μB": {"Ce": 0.65, "U": 1.71}}, "without_it_on_the_same_k_points": {"sizes_of_spin_moments_μB": {"Ce": 0.64, "U": 1.9}}, "list_of_orders": [{"order": "the ground state's order (spins opposed in none of the U–U pairs at 4.36 Å, all of the Ce–Ce pairs at 7.83 Å and all of the Ce–U pairs at 4.36 Å)", "energy_meV_per_magnetic_atom": -6.1}, {"order": "spins opposed in none of the U–U pairs at 4.36 Å, half of the Ce–Ce pairs at 7.83 Å and all of the Ce–U pairs at 4.36 Å", "energy_meV_per_magnetic_atom": -5.3}, {"order": "spins opposed in none of the U–U pairs at 4.36 Å, none of the Ce–Ce pairs at 7.83 Å and half of the Ce–U pairs at 4.36 Å", "energy_meV_per_magnetic_atom": -4.7}, {"order": "Ce opposed to U (spins opposed in none of the U–U pairs at 4.36 Å, none of the Ce–Ce pairs at 7.83 Å and all of the Ce–U pairs at 4.36 Å)", "energy_meV_per_magnetic_atom": -4.4}, {"order": "parallel spins", "energy_meV_per_magnetic_atom": 0}, {"order": "spins opposed in all of the U–U pairs at 4.36 Å, all of the Ce–Ce pairs at 7.83 Å and half of the Ce–U pairs at 4.36 Å", "energy_meV_per_magnetic_atom": 18.1}]}, "ground_state": {"method": "r²SCAN+rVV10", "program": "dft", "energy_above_hull_meV_per_atom": 0}, "notes_on_the_results": {"notes": ["By their coarse meshes of k-points, the list's energies can be several meV off.", "The magnetic order is undecided, since the lowest states are too close to rank with confidence. One of them has a net moment of 1.1 μB per formula unit, and the values are for another. U spins are parallel out to 7.56 Å, and opposed in all of the U–U pairs at 7.83 Å and in none at 8.72 Å. Ce spins are parallel out to 7.56 Å, and opposed in all of the Ce–Ce pairs at 7.83 Å and in none at 8.72 Å.", "This is the lowest state found from 11 collinear starts. The list's distances and energies, per Ce or U atom, are from rougher runs with fewer k-points, on the structure relaxed from parallel spins. With the full k-points, and relaxed only where that promised a gain, this state lies 6.1 meV per Ce or U atom below parallel spins. Relaxing this order promised next to no gain, so its structure is the one to which the parallel start relaxed. The list leaves out further states, from −3.6 up."]}}